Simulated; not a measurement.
{"formula": "LiBaLaCl6", "space_group": "P-31c", "property": "refractive index and optical absorption", "method": {"name": "r²SCAN+rVV10 by independent particles, moved to HSE06's gap, without excitons, local fields, phonons or spin–orbit coupling", "program": "dft", "known_error": "In our tests on 54 crystals with direct gaps over 1.2 eV, it missed the refractive index measured below the gap by 3% on average, while Abbe numbers were about a quarter too high, and absorption near the edge was often only half the measured."}, "notes": ["r²SCAN+rVV10 misplaces the f levels of La, so the transitions from or to them are unreliable.", "The onsets rest on HSE06's gap, which is too narrow in such halides, and leave out excitons, which lower a real edge and so take back part of that error. In our tests on five, that gap lay from 1.5 eV under the measured edge of absorption to 0.3 above it.", "Coordinates of k are in the reciprocal axes of the conventional cell.", "The remaining notes are on the crystal's structure and ground state.", "The gap of a halide in r²SCAN+rVV10 is typically 25 to 35% too narrow, by our tests."], "caution": "Some of these results are doubtful; see the notes after them.", "values": {"refractive_index_at_long_wavelengths": 1.67, "electronic_permittivity": 2.8, "refractive_index_at_589_nm": 1.69, "refractive_index_at_589_nm_by_polarisation": {"across c": 1.7, "along c": 1.68}, "birefringence_at_long_wavelengths": 0.016, "birefringence_at_589_nm": 0.017, "abbe_number": 46, "onset_of_direct_absorption_at_1_per_μm_eV": 6.65, "onset_above_band_gap_eV": 0.08, "onset_of_direct_absorption_at_10_per_μm_eV": 6.72, "direct_absorption_at_589_nm_per_μm": 0, "efficiency_of_an_ideal_solar_cell_0.5_μm_thick_by_direct_absorption_percent": 0.0}, "structure": {"cell": {"a": 6.907, "c": 13.181}, "sites": [["Li", "2c", "1/3", "2/3", 0.25], ["Ba", "2b", 0, 0, 0], ["La", "2d", "2/3", "1/3", 0.25], ["Cl", "12i", 0.0223, 0.3728, 0.1344]], "relaxed_in": "r²SCAN+rVV10", "starting_structure": "a calculated one from the Alexandria database"}, "ground_state": {"method": "r²SCAN+rVV10", "program": "dft", "energy_above_hull_meV_per_atom": 112, "magnetic_order": "none"}, "notes_on_the_results": {"notes": ["Every transition is moved up by 1.33 eV, which makes the least direct gap 6.61 eV, as in HSE06. The band gap in HSE06 is 6.57 eV, and without phonons nothing is absorbed between the two.", "The transition across r²SCAN+rVV10's least direct gap, at a point near k = (0.28, 0, 0), is forbidden or nearly so: its Kane energy 2|p|²/m is under 0.01 eV. The first transition at that point whose mean Kane energy is 1 eV or more lies 1.00 eV higher.", "The polarisations' onsets lie close together: their spread, from where one reaches 1 per μm to where all do, is 0.01 eV.", "Up to 14 eV, the mean ε₂, smoothed by 0.1 eV, has peaks of 3.5 at 7.7 eV, 3.9 at 8.7 eV and 4.2 at 10.0 eV.", "Spin–orbit coupling, which is left out, narrows the band gap by 0.09 eV, and may move the onsets by as much."]}, "run_times": {"this_property": ["HSE06 single point with band energies (18 atoms, 12 k-points, bands at 3 k-points): 28 s on 16 vCPUs (Intel Xeon).", "r²SCAN+rVV10 single point with independent-particle optics (18 atoms, 48 k-points, 196 bands, k·p interpolation between the k-points): 73 s on 4 vCPUs (Intel Xeon).", "r²SCAN+rVV10 single point with independent-particle optics (18 atoms, 48 k-points, 1 k-point for the optics, 87 empty bands): 27 s on 4 vCPUs (AMD EPYC).", "Together these used 14 vCPU-minutes."]}}